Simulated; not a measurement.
{"formula": "VCo4Pt", "space_group": "P6/mmm", "property": "magnetocrystalline anisotropy and orbital moments", "method": {"name": "r²SCAN with spin–orbit coupling, in the projected form, by second variation, summed by tetrahedra", "program": "dft", "known_error": "On 20 ferromagnetic metals in our tests, given their measured structures and orders, it had the measured easy direction for 16 and the anisotropy constant within a factor of two for 10, but another order can reverse its sign. r²SCAN has no unique form for spins that can tilt. On 60 random magnets with small cells, in the DFT code but with smearing, older PAW data and coarser k-meshes, the spin–orbit part in its multicollinear form, which we trust less, differed from the projected form's by a median of 21%, and had the other sign for 6. In the projected form, second variation came within 10% of self-consistent runs for 56 of the 58 of those that had both."}, "notes": ["In the calculated order, spins are parallel out to 2.59 Å, and opposed in all of the Co–V pairs at 2.65 Å and in none of the Co–Co pairs at 3.41 Å. The real crystal's pattern can be another.", "With so heavy an element, second variation can be a third off a self-consistent result.", "The anisotropy is for 0 K, and includes the dipolar energy. We haven't tested the orbital moments against measurements.", "The remaining notes are on the crystal's structure and ground state.", "r²SCAN puts the magnetic metals Cr, Fe and Co too low in energy beside many of their compounds, so one that has been made can seem unstable, most of all where that element is among its competing phases.", "r²SCAN can give a metal moments that are too large, or that the real one lacks, and can choose the wrong order."], "values": {"anisotropy_constant_MJ_per_m3": -3.17, "anisotropy_energy_meV_per_magnetic_atom": -0.29, "easy_plane_at_right_angles_to": "c", "direction_is_clear_of_the_k_point_error": true, "field_that_turns_it_out_of_the_plane_T": 9.4, "spin_magnetisation_T": 0.85, "orbital_moments_μB": {"spins along c": {"V": -0.017, "Co": 0.06, "Pt": 0.048}, "spins along a": {"V": -0.021, "Co": 0.074, "Pt": 0.026}}}, "structure": {"cell": {"a": 4.062, "c": 5.068}, "sites": [["V", "1a", 0, 0, 0], ["Co", "4h", "1/3", "2/3", 0.2442], ["Pt", "1b", 0, 0, 0.5]], "relaxed_in": "r²SCAN", "starting_structure": "a calculated one from the Alexandria database"}, "ground_state": {"method": "r²SCAN", "program": "dft", "energy_above_hull_meV_per_atom": 132, "magnetic_order": "ferrimagnetic"}, "notes_on_the_results": {"notes": ["Spin–orbit coupling is added to the collinear state by second variation. In r²SCAN the spin moments within atomic spheres are V −1.62, Co 1.85, Pt 0.16 μB. The magnetic atoms are taken to be those of V and Co.", "The spins lie in the plane at right angles to c. Along c they cost 0.286 meV per magnetic atom more, so K = −3.17 MJ/m³, to within about 0.17 from the k-points and how they are summed.", "In meV per magnetic atom, the energy along a less that along c is made of −0.264 from spin–orbit coupling in second variation with smearing, −0.031 from removing the smearing and +0.008 from the dipolar fields between the atoms (without a sample's shape). Half the change in each element's spin–orbit energy is V +0.037, Co −0.094, Pt −0.243. That splits what two elements cause together equally between them, and would add up to the first part if second order were exact.", "Orbital moments are means over a site's atoms, projected on orthogonalised (Löwdin) atomic orbitals, in second variation, and positive where parallel to the atom's spin.", "As a magnet it has no easy axis, and so no magnetic hardness.", "The dipolar part is summed over the spin density of the run without spin–orbit coupling. It leaves out each atom's field on itself, taking an atom to be all the points that lie nearest to it.", "In its projected form, r²SCAN sees the spin density only along the direction that is being tested, so a tilt of the spins away from that direction has no exchange field.", "The finest k-mesh has 17,496 points. The directions' energies are summed on it by tetrahedra, which have no smearing but converge more slowly with the k-mesh. The density, the spin and orbital moments and the elements' shares have a Gaussian smearing of 0.1 eV. The PAW data and the cutoff, of 627 eV, are the defaults of the DFT code."]}, "run_times": {"this_property": ["r²SCAN single point (6 atoms, 648 k-points, spin-polarised): 26 s on 4 vCPUs (Intel Xeon).", "NumPy and SciPy, dipolar sum over the spin density: 5 s on 4 vCPUs (Intel Xeon).", "r²SCAN single point with force-theorem magnetic anisotropy, continued from the converged state, 2 runs (6 atoms, 648 k-points, spin-polarised): 6.5 min (5,184-point k-mesh for the non-self-consistent bands) and 12 min (17,496-point k-mesh for the non-self-consistent bands) on 4 vCPUs (Intel Xeon).", "Together these used 75 vCPU-minutes."]}}